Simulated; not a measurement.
{"formula": "YAlO3", "space_group": "P6_3/mmc", "property": "an insulator's quasiparticle gap, with spin–orbit coupling", "method": {"name": "G₀W₀ with spin–orbit coupling, starting from the crystal as relaxed in r²SCAN", "program": "dft", "run_in": "G₀W₀ with spin–orbit coupling", "as_run": ["G₀W₀ from r²SCAN, by the DFT code, on the structure that r²SCAN relaxed in the DFT code, with the screening's full dependence on frequency and without phonons. Each band edge is then moved as spin–orbit coupling moves it in r²SCAN."], "by_quantity": ["band gap, least direct gap: G₀W₀ from r²SCAN, plus r²SCAN's shift by spin–orbit coupling"], "in_general": "One step of many-body perturbation theory corrects the band edges, usually r²SCAN's. With elements beyond Ni, each then moves as spin–orbit coupling moves it in r²SCAN. Excitons and phonons are left out. On 23 heavy-atom crystals it missed measured gaps by 0.2 eV on average and 0.9 at worst, mostly too wide. Beyond those, CsF's was 0.8 too narrow. Copper's filled d levels make gaps about 1 eV too narrow, probably partly because our basis is incomplete. The DFT code calculates the quasiparticle levels, and r²SCAN's with and without the coupling. Our own scripts extrapolate the first in plane waves and k-points, interpolate them onto the crystal's denser bands, and add the coupling's effect.", "caveats": ["No parameter was fitted to measurement, but r²SCAN is G₀W₀'s usual start here because it came nearest to measured gaps in tests, which may have included this crystal.", "This hexagonal YAlO₃ follows an early report. A later study finds that compound to hold carbonate."]}, "notes": ["G₀W₀ from r²SCAN, by the DFT code, on the structure that r²SCAN relaxed in the DFT code, with the screening's full dependence on frequency and without phonons. Each band edge is then moved as spin–orbit coupling moves it in r²SCAN."], "caution": "Some of these results are doubtful; see the notes after them.", "structure": {"cell": {"a": 3.456, "c": 11.365}, "sites": [["Y", "2a", 0, 0, 0], ["Al", "2c", "1/3", "2/3", 0.25], ["O", "2b", 0, 0, 0.25], ["O", "4f", "1/3", "2/3", 0.0916]], "relaxed_in": "r²SCAN", "starting_structure": "a calculated one from the Materials Project"}, "values": {"band_gap_by_G₀W₀_plus_r²SCAN's_shift_by_spin–orbit_coupling_in_eV": 6.19, "least_direct_gap_by_G₀W₀_plus_r²SCAN's_shift_by_spin–orbit_coupling_in_eV": 6.58, "excess_of_the_least_direct_gap_over_the_band_gap_by_G₀W₀_plus_r²SCAN's_shift_by_spin–orbit_coupling_in_eV": 0.39}, "notes_on_the_results": {"notes": ["Band gap in G₀W₀, with spin–orbit coupling: 6.19 eV, indirect, from K to Γ. The least direct gap is 6.58 eV, at Γ. Without the coupling the band gap is 6.19 eV. The steps and the error that follow are of that gap.", "In r²SCAN, G₀W₀'s two edge states lie 4.37 eV apart. With bare exact exchange in place of r²SCAN's exchange and correlation they would lie 13.7 eV apart, so screening takes back 7.5 eV. The quasiparticles' weights Z are 0.79 at the top and 0.85 at the bottom.", "Convergence: 98 k-points, with the screening and the empty bands cut off at 100 eV, give an unconverged 5.59 eV. Extrapolating the mesh, from 54 and 98 points, changes that by −0.01 eV. Extrapolating the basis, by runs with harder PAW files and cutoffs of up to 260 eV on a coarser mesh, and by a remainder that is fitted to higher cutoffs in small cells, changes it by +0.60 eV. An edge lies between the mesh's points, where the correction is interpolated. The numerical error is about ±0.10 eV, mostly from the basis."], "on_the_method": {"caveats": ["An edge lies between the mesh's points, where the correction is interpolated. The numerical error is about ±0.10 eV, mostly from the basis."], "uncertainty_of_the_calculation": {"band gap": "0.1 eV"}}}, "run_times": {"this_calculation": ["G₀W₀@r²SCAN quasiparticle energies with their ground state, 6 runs (10 atoms): from 6 s (9 k-points, 299 bands, 100 eV screening cutoff) to 68 s (54 k-points, 299 bands, 100 eV screening cutoff) on 4 vCPUs, summing to 3.3 min.", "r²SCAN single point with band energies (10 atoms, 98 k-points, bands at 24 k-points): 5 s on 4 vCPUs (AMD EPYC).", "r²SCAN+SOC single point with band energies (10 atoms, 98 k-points, with a search for the band edges over many further k-points): 6 s on 16 vCPUs (AMD EPYC).", "Together these used 15 vCPU-minutes."]}}